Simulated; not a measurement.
{"formula": "TcSi", "space_group": "P2_13", "property": "relaxed structure and formation energy", "method": {"name": "r²SCAN", "program": "dft", "known_error": "On alloys and other crystals with few anions or none in our tests, it missed measured formation enthalpies by 0.05 eV per atom and volumes by 1.5% on average. Its competing phases and elements may have used one too. Put on one zero, their energies agreed within 0.13 meV per atom in nine of ten, but about one magnetic run in fifty ended in another state."}, "notes": ["A learned potential took the relaxation's first steps, and DFT finished it. No distortion of lower symmetry was looked for, except any that an order of spins or orbitals brings, so the crystal may be unstable against one.", "The hull is built from a list of measured and predicted phases of these elements, in the same method. Most of those were relaxed by a learned potential and then loosely by DFT, which in a few left the potential's cell as it was.", "In our tests the cohesive energies of 22 transition metals missed by 0.4 eV per atom on average, and a compound carries its elements' errors in proportion.", "The density takes Tc's mass number as 98.", "The states at the Fermi level are averaged over about 0.1 eV.", "The formation energy is relative to hcp Tc and diamond Si.", "Technetium has no stable isotope, so this crystal is radioactive."], "structure": {"cell": {"a": 4.745}, "sites": [["Tc", "4a", 0.1153, 0.1153, 0.1153], ["Si", "4a", 0.4051, 0.4051, 0.4051]], "relaxed_in": "r²SCAN", "before_relaxation": {"source": "a calculated one from the Materials Project", "space_group": "P2_13", "cell": {"a": 4.746}, "sites": [["Tc", "4a", 0.1155, 0.1155, 0.1155], ["Si", "4a", 0.4051, 0.4051, 0.4051]]}}, "values": {"formation_energy_eV_per_atom": -0.523, "energy_above_hull_meV_per_atom": 0, "cohesive_energy_eV_per_atom": 5.99, "band_gap_eV": 0.0, "states_at_fermi_level_per_eV_per_atom": 0.68, "unenhanced_sommerfeld_coefficient_mJ_per_K2_per_mol_of_atoms": 1.61, "density_g_per_cm3": 7.84, "volume_Å3_per_atom": 13.35, "magnetic_order": "none", "dimensions_of_bonding": 3, "is_polar": false, "nearest_neighbours_Å": {"Tc–Si": 2.38}, "neighbours": {"Tc": "7 Si (1 at 2.38, 3 at 2.49 and 3 at 2.66 Å) and 6 Tc at 2.91 Å", "Si": "7 Tc (1 at 2.38, 3 at 2.49 and 3 at 2.66 Å)"}, "shortest_distances_of_other_pairs_Å": {"Si–Si": 2.93}, "lowest_mixture_of_other_formulas": [{"formula": "Tc4Si7", "space_group": "Cm", "share_of_atoms": 0.55, "formation_energy_eV_per_atom": -0.57, "structure_is_by_analogy": true}, {"formula": "Tc2Si", "space_group": "I4/mmm", "share_of_atoms": 0.45, "formation_energy_eV_per_atom": -0.428, "structure_is_from": "OQMD"}], "energy_above_that_mixture_meV_per_atom": -17}, "measured": ["Measured: density 7.848 g/cm³ (X-ray)."], "notes_on_the_results": {"notes": ["Learned potentials relaxed some other structures of this formula and put them higher, and DFT didn't calculate them. The nearest is in space group Pm-3m, and is estimated to lie about 90 meV per atom higher.", "The relaxed crystal is itself among the listed phases, one from the Materials Project, and the Materials Project or the COD lists a sample in its space group.", "No lower state came from starting with parallel or opposed spins."]}, "run_times": {"relaxation_and_ground_state": ["r²SCAN single point, 11 runs: from 5 s (8 atoms, 5×5×5 k-mesh, spin-polarised) to 33 s (16 atoms, 216 k-points, spin-polarised, light settings) on 4 vCPUs, summing to 2.8 min.", "r²SCAN relaxation (8 atoms, 432 k-points, 5 steps): 10 s on 4 vCPUs (Intel Xeon 6975P-C).", "r²SCAN single point with band energies (8 atoms, 432 k-points, bands at 121 k-points): 10 s on 4 vCPUs (Intel Xeon 6975P-C).", "Together these used 13 vCPU-minutes."]}}